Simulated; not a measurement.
{"formula": "Mn3Ge", "space_group": "Pm-3m", "property": "dilute substitutional solute", "of": {"solute": "Ru"}, "method": {"name": "r²SCAN supercell, relaxed in a fixed cell and corrected for its strain", "program": "dft", "known_error": "In pure non-magnetic metals, plain r²SCAN missed 22 measured heats of solution by 0.13 eV on average and up to 0.5, 32 changes of volume by 0.6 Å³ and up to 3.8, with transition metals' the worst, and 18 bindings with a vacancy by 0.07 eV and up to 0.2, and all three heats at saturation were 0.3 to 0.7 eV too high; no compound was checked; no magnet was checked in this functional."}, "notes": ["Those differ slightly, which adds to the error of any difference between the runs, and can by itself fail a check.", "One atom of Ru took the place of one of Mn or Ge in an antiferromagnetic supercell of 64 atoms that repeats every 10.7 Å, and the atoms were relaxed in the fixed cell. Each of three unlike sites was calculated.", "The remaining notes are on the crystal's structure and ground state.", "A real form can lie above another if it is made at high pressure or temperature. DFT can also misrank two forms, as r²SCAN puts rutile above anatase, and hcp Co above bcc.", "A non-collinear magnetic order, of which none was calculated, may be lower.", "r²SCAN can give a metal moments that are too large, or that the real one lacks, and can choose the wrong order.", "r²SCAN's large moments on Mn made several metals' volumes over 5% too large in our tests."], "caution": "The crystal's structure or ground state is in some doubt; see the notes after the results.", "values": {"replaces": "Mn", "heat_of_solution_from_its_element_eV": -0.41, "chemical_potential_of_the_replaced_atom_for_that_heat_from_its_element_eV": -0.05, "heat_of_solution_at_saturation_eV": 0.06, "change_of_volume_Å3_per_solute_atom": 1.9, "solute_moment_μB": 0.4}, "structure": {"cell": {"a": 3.809}, "sites": [["Mn", "3c", 0, 0.5, 0.5], ["Ge", "1a", 0, 0, 0]], "relaxed_in": "r²SCAN", "starting_structure": "a calculated one from the Materials Project"}, "ground_state": {"method": "r²SCAN", "program": "dft", "energy_above_hull_meV_per_atom": 21, "magnetic_order": "antiferromagnetic"}, "notes_on_the_results": {"notes": ["Its heat of solution on Mn is −0.41 eV, counted from hcp Ru (space group P6_3/mmc), so dissolving it gives off heat. By these energies the host lies above a mixture of other phases, and so can't grow in equilibrium. The conditions that those would set stand in for its growth, with a chemical potential, counted from the element at 0 K, of −0.05 eV for Mn. The heat would be −0.11 eV on Mn and 0.12 eV on Ge. At saturation the heat on Mn is 0.06 eV, with chemical potentials, counted from the elements at 0 K, of −0.47 eV for Ru and −0.05 eV for Mn, in equilibrium with solid Mn₄Ge from our own calculations, solid Mn₅Ge₂ from the Materials Project and solid Mn₃Ru from our own calculations. That heat depends on how stable solid Mn₄Ge and solid Mn₃Ru really are, for which only a predicted structure was used. The higher the heat at saturation, the less dissolves. The host lies 21 meV per atom above its competing phases of other formulas, and is taken as level with them for the chemical potentials, which is a convention: setting them by the host and some of those phases could move a heat by many times that much.", "With the Ru on Mn, relaxing moves the nearest atoms: 4 Ge by 0.01 Å inwards on average; 8 Mn by 0.01 Å outwards on average. The Ru stays on the site, and as nearest neighbours has 4 Ge at 2.62 to 2.72 Å and 8 Mn at 2.65 to 2.74 Å. By the cell's stress and the host's bulk modulus, each atom of Ru would swell the crystal by 1.9 Å³, or 14% of a mean atom's volume. The Ru has a moment of 0.39 μB. A real solute's may fluctuate or be screened, which this calculation can't show, and its size and heat depend on it. The cell has a net moment of 1.63 μB, against the solute's.", "On Mn the Ru would change the volume by +4.3 Å³, has a moment of 0.44 μB, and has 8 Mn at 2.70 Å and 4 Ge at 2.69 Å. On Ge it would change the volume by +4.8 Å³, has a moment of 0.28 μB, and has 12 Mn at 2.64 to 2.71 Å.", "No site between the atoms was calculated. Each cell was relaxed again after the Ru had been pushed 0.3 Å off its place, so that no symmetry could hold it. That gained no more than 0.02 eV. A lower form may still have been missed. Zero-point motion and the entropy of vibrations are left out.", "The remaining notes are on the crystal's structure and ground state.", "Another structure of this formula, one from our own calculations in space group I4/mmm, lies 15 meV per atom below the crystal.", "In its magnetic order, a distortion strains the crystal by up to 1.4% and shifts atoms by up to 0.07 Å, which is averaged out in the structure that is given."]}, "run_times": {"this_property": ["Choice of a supercell: 3 s on 16 vCPUs (AMD EPYC).", "r²SCAN single point, 10 runs (spin-polarised): from 14 s (8 atoms, 1,536 k-points) to 6.9 min (64 atoms, 192 k-points) on 16 vCPUs (AMD EPYC), summing to 22 min.", "r²SCAN relaxation in a fixed cell, 9 runs (64 atoms, 16 k-points, spin-polarised): from 70 s (5 steps) to 4.5 min (7 steps) on 16 vCPUs (AMD EPYC), summing to 23 min.", "r²SCAN single point, 2 runs (64 atoms, 16 k-points, spin-polarised): 3.3 to 4.9 min each on 16 vCPUs (AMD EPYC).", "Together these used 14 vCPU-hours.", "Its runs, timed or not, include those on the perfect crystal, but not any shared ones behind its elements' energies and its competing phases."]}}